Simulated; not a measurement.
{"formula": "K2ZrTiO5", "space_group": "Cmc2_1", "property": "effective masses", "method": {"name": "r²SCAN without spin–orbit coupling or phonons, as the bare bands' conductivity masses, averaged over each edge's carriers at 300 K", "program": "The DFT code and BoltzTraP2 26.3.1"}, "notes": ["A carrier's mass is the harmonic mean over directions.", "The distance to the next band is the least at one k-point, among the states within 0.1 eV of the edge.", "Values are capped at 50 mₑ. A heavier mass is only rough, and the interpolation's noise can make it far too light.", "Coordinates of k are in the reciprocal axes of the conventional cell.", "The remaining notes are on the crystal's structure and ground state.", "In a wide-gap oxide of Ti, V, Nb, Ta, Mo or W, the gap in r²SCAN is typically 0 to 15% below the measured edge of absorption, by our tests."], "caution": "Some of these results are doubtful; see the notes after them.", "structure": {"cell": {"a": 3.311, "b": 12.78, "c": 12.997}, "sites": [["K", "4a", 0, 0.0736, 0], ["K", "4a", 0, 0.1688, 0.3819], ["Zr", "4a", 0, 0.2229, 0.6493], ["Ti", "4a", 0, 0.4809, 0.2327], ["O", "4a", 0, 0.0486, 0.6635], ["O", "4a", 0, 0.2754, 0.0473], ["O", "4a", 0, 0.3181, 0.2477], ["O", "4a", 0, 0.3757, 0.6831], ["O", "4a", 0, 0.4936, 0.863]], "relaxed_in": "r²SCAN", "starting_structure": "a calculated one from the Alexandria database"}, "values": {"electron_mass_mₑ": 7.0, "electron_masses_by_direction_mₑ": {"along b": 4.2, "along a": 5.4, "along c": "over 50"}, "electron_density_of_states_mass_mₑ": 11, "effective_density_of_conduction_states_at_300_K_per_cm3": 9.7e+20, "conduction_bottom_at": "near k = (0.14, 0, 0)", "distance_to_the_next_conduction_band_eV": 0.0, "hole_mass_mₑ": 8.7, "hole_masses_by_direction_mₑ": {"along a": 5.1, "along c": 8.4, "along b": 35}, "hole_density_of_states_mass_mₑ": 14, "effective_density_of_valence_states_at_300_K_per_cm3": 1.3e+21, "valence_top_at": "near k = (0.14, 0, 0)", "distance_to_the_next_valence_band_eV": 0.0}, "ground_state": {"method": "r²SCAN", "program": "dft", "energy_above_hull_meV_per_atom": 60, "magnetic_order": "none"}, "notes_on_the_results": {"notes": ["Electrons, whose edge lies at a point near k = (0.14, 0, 0): 4.20 mₑ along b, 5.41 along a and 200 along c, with a harmonic mean of 7.00. Their density-of-states mass, with all bands and valleys, is 11.4 mₑ. At the edge's own wavevector, the next band lies 0.01 eV higher. Among the states within 0.1 eV of the edge, that vertical distance falls to zero."], "on_the_method": {"known_error": "We have no test on bands as narrow as its electrons' and holes', whose masses depend strongly on the functional, and whose real carriers often hop as small polarons."}}, "run_times": {"this_property": ["r²SCAN single point with band energies, 5 runs (18 atoms, 48 k-points): from 16 s (bands at 239 k-points) to 26 s (bands at 320 k-points) on 16 vCPUs, summing to 1.7 min.", "r²SCAN single point with band energies (18 atoms, 48 k-points, bands at 2 k-points): 11 s on 4 vCPUs (AMD EPYC).", "BoltzTraP2, band interpolation and Boltzmann transport (18 atoms, 8 bands, 349 irreducible k-points): 6 s on 4 vCPUs (AMD EPYC).", "Together these used 28 vCPU-minutes."]}}